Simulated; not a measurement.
{"formula": "Y2MnSnO6", "space_group": "R3", "property": "effective masses", "method": {"name": "r²SCAN+U without spin–orbit coupling or phonons, as the bare bands' conductivity masses, averaged over each edge's carriers at 300 K", "program": "The DFT code and BoltzTraP2 26.3.1"}, "notes": ["A carrier's mass is the harmonic mean over directions.", "The distance to the next band is the least at one k-point, among the states within 0.1 eV of the edge.", "The masses are averaged over magnetic domains.", "The moments are held in their order, which a real crystal may have lost at 300 K. Another order, even of nearly the same energy, can halve or double a heavy mass.", "These masses can depend strongly on the U, and with the same U two codes differed by a quarter in one of our tests. Real carriers in such a crystal may hop as small polarons, which are left out.", "The remaining notes are on the crystal's structure and ground state.", "In our tests on oxides of divalent Mn or Ni, the gap in r²SCAN with a U was mostly too narrow, by up to 1.8 eV.", "r²SCAN+U can choose the wrong magnetic order, or give one to a crystal that really has none."], "caution": "Some of these results are doubtful; see the notes after them.", "structure": {"cell": {"a": 5.591, "c": 14.543}, "sites": [["Y", "3a", 0, 0, 0], ["Y", "3a", 0, 0, 0.4978], ["Mn", "3a", 0, 0, 0.2219], ["Sn", "3a", 0, 0, 0.7124], ["O", "9b", 0.05, 0.3446, 0.7791], ["O", "9b", 0.0592, 0.689, 0.283]], "relaxed_in": "r²SCAN+U (U = 1.7 eV on Mn)", "starting_structure": "a calculated one from the Alexandria database"}, "values": {"electron_mass_mₑ": 0.46, "electron_masses_by_direction_mₑ": {"in the ab plane": 0.48, "along c": 0.42}, "electron_density_of_states_mass_mₑ": 0.45, "effective_density_of_conduction_states_at_300_K_per_cm3": 7.6e+18, "distance_to_the_next_conduction_band_of_its_spin_eV": 1.46, "hole_mass_mₑ": 3.1, "hole_masses_by_direction_mₑ": {"in the ab plane": 3.8, "along c": 2.4}, "hole_density_of_states_mass_mₑ": 4.6, "effective_density_of_valence_states_at_300_K_per_cm3": 2.5e+20, "distance_to_the_next_valence_band_of_its_spin_eV": 0.12}, "ground_state": {"method": "r²SCAN+U", "program": "dft", "energy_above_hull_meV_per_atom": 59, "magnetic_order": "antiferromagnetic"}, "notes_on_the_results": {"notes": ["The magnetic cell is twice as large as the crystal's primitive cell. That folds the bands, so the next band can be the same one, brought from another wavevector."], "on_the_method": {"known_error": "We have no test on magnets or on bands as narrow as its holes', whose masses depend strongly on the functional and the U, and whose real carriers often hop as small polarons."}}, "run_times": {"this_property": ["r²SCAN+U single point with band energies, 5 runs (20 atoms, 162 k-points, spin-polarised): from 3.0 min (bands at 101 k-points) to 5.1 min (bands at 320 k-points) on 16 vCPUs, summing to 19 min.", "BoltzTraP2, band interpolation and Boltzmann transport (20 atoms, 6 bands, 627 irreducible k-points): 8 s on 4 vCPUs (AMD EPYC).", "Together these used 5.1 vCPU-hours."]}}